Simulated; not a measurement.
{"formula": "MnRhIr3", "space_group": "Cm", "property": "magnetic ground state among collinear orders", "method": {"name": "r²SCAN", "program": "dft", "known_error": "On metals of V to Ni other than oxides and halides in our tests, it told rightly whether a magnet has a net moment or is an antiferromagnet in 82 of 96, made strong magnets' net moments 14% too large on average, and gave moments to 13 of 22 that have no magnetic order. Its competing phases and elements may have used any of our builds. Put on one zero, their energies agreed within 0.13 meV per atom in nine of ten, but about one magnetic run in fifty ended in another state."}, "notes": ["The moments are spins alone, and a site's is that within a sphere whose radius is about 0.4 of its atom's shortest bond.", "A label such as Mn1 counts that element's sites, in the structure's order.", "The values with spin–orbit coupling rest on a further run, with no atom moved and the spins started along c. All the others leave it out.", "Plain r²SCAN's moments in the antiferromagnetic metals that we tested were about right where the measured ones are large, but 1 to 2 μB too high where those are about 2 μB or less. Plain r²SCAN also gives moments, small or large, to many metals that have no magnetic order."], "caution": "Some of these results are doubtful; see the notes after them.", "values": {"magnetic_order": "antiferromagnetic", "kind_of_order_is_decided_in_this_method": true, "net_moment_μB_per_formula_unit": 0.0, "site_moments_μB": {"Mn1": [3.57, -3.57], "Mn2": [3.62, -3.62], "Ir1": [0.13, -0.13], "Ir2": [0.14, -0.14], "Ir3": [0.07, -0.07], "Ir4": [0.05, -0.05], "Ir5": [0.03, -0.03]}, "with_spin_orbit": {"sizes_of_spin_moments_μB": {"Mn": 3.58}}, "without_it_on_the_same_k_points": {"sizes_of_spin_moments_μB": {"Mn": 3.59}}, "list_of_orders": [{"order": "the ground state's order (spins opposed in all of the Mn1–Mn2 pairs at 2.78 Å, none of the Mn1–Mn1 pairs at 3.84 Å, all of the Mn1–Mn2 pairs at 4.61 Å and none at 6.00 Å)", "energy_meV_per_magnetic_atom": -160}, {"order": "spins opposed in all of the Mn1–Mn2 pairs at 2.78 Å, none of the Mn1–Mn1 pairs at 3.84 Å, all of the Mn1–Mn2 pairs at 4.61 Å and all at 6.00 Å", "energy_meV_per_magnetic_atom": -134}, {"order": "spins opposed in all of the Mn1–Mn2 pairs at 2.78 Å, none of the Mn1–Mn1 pairs at 3.84 Å, none of the Mn1–Mn2 pairs at 4.61 Å and half at 6.00 Å", "energy_meV_per_magnetic_atom": -107}, {"order": "parallel spins", "energy_meV_per_magnetic_atom": 0}]}, "structure": {"cell": {"a": 13.723, "b": 3.835, "c": 5.393, "beta": 100.75}, "sites": [["Mn", "2a", 0, 0, 0], ["Mn", "2a", 0.402, 0, 0.6977], ["Rh", "2a", 0.6015, 0, 0.8021], ["Rh", "2a", 0.8015, 0, 0.3976], ["Ir", "2a", 0.2012, 0, 0.1005], ["Ir", "2a", 0.2017, 0, 0.5997], ["Ir", "2a", 0.4028, 0, 0.1985], ["Ir", "2a", 0.6011, 0, 0.3017], ["Ir", "2a", 0.802, 0, 0.8981], ["Ir", "2a", 1.0016, 0, 0.4998]], "relaxed_in": "r²SCAN", "starting_structure": "a calculated one from the Alexandria database"}, "ground_state": {"method": "r²SCAN", "program": "dft", "energy_above_hull_meV_per_atom": 20}, "notes_on_the_results": {"notes": ["By their coarse meshes of k-points, the list's energies can be several meV off.", "Spins are opposed in all of the Mn1–Mn2 pairs at 2.71 Å and in none of the Mn1–Mn1 pairs at 3.84 Å. The spins form alternating (101) layers, 2.3 Å apart.", "This is the lowest state found from 14 collinear starts. The list's distances and energies, per Mn, are from rougher runs with fewer k-points, on the structure relaxed from parallel spins. With the two compared states relaxed and with the full k-points, this state lies 172 meV per Mn below parallel spins. The list leaves out further states, from −93 up."]}}